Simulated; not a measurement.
{"formula": "GdDyH2I4", "space_group": "P-6m2", "property": "effective masses", "method": {"name": "r²SCAN+rVV10 without spin–orbit coupling or phonons, as the bare bands' conductivity masses, averaged over each edge's carriers at 300 K", "program": "Our DFT code and BoltzTraP2 26.3.1"}, "notes": ["A carrier's mass is the harmonic mean over directions.", "The distance to the next band is the least at one k-point, among the states within 0.1 eV of the edge.", "Spin–orbit coupling on its heavy atoms can change the masses markedly.", "Real 4f levels, which are left out, can lie within the gap, and then take the place of a band edge.", "The moments are held in their order, which a real crystal may have lost at 300 K. Another order, even of nearly the same energy, can halve or double a heavy mass.", "Values are capped at 50 mₑ. A heavier mass is only rough, and the interpolation's noise can make it far too light.", "The magnetic cell is 4 times as large as the crystal's primitive cell. That folds the bands, so the next band can be the same one, brought from another wavevector.", "The remaining notes are on the crystal's structure and ground state.", "Dy is calculated as trivalent, with its 4f electrons held in the core, so their moment and levels are left out. Its PAW file is pslibrary's, regenerated with an added f projector that was set by agreement with VASP.", "The ground state leaves out spin–orbit coupling, which may narrow its gap.", "The gap in r²SCAN+rVV10 is usually too narrow, but the 4f levels that are left out, above all Pr's and Tb's, can really lie inside a wide gap, and make the real one narrower still.", "r²SCAN+rVV10 can choose the wrong magnetic order, or give one to a crystal that really has none."], "caution": "Some of these results are doubtful; see the notes after them.", "structure": {"cell": {"a": 3.995, "c": 15.436}, "sites": [["Gd", "1a", 0, 0, 0], ["Dy", "1b", 0, 0, 0.5], ["H", "1c", "1/3", "2/3", 0], ["H", "1f", "2/3", "1/3", 0.5], ["I", "2h", "1/3", "2/3", 0.3642], ["I", "2i", "2/3", "1/3", 0.138]], "relaxed_in": "r²SCAN+rVV10", "starting_structure": "a calculated one from the Open Quantum Materials Database"}, "values": {"electron_mass_mₑ": "over 50", "electron_masses_by_direction_mₑ": {"in the ab plane": "over 50", "along c": "over 50"}, "electron_density_of_states_mass_mₑ": 26, "effective_density_of_conduction_states_at_300_K_per_cm3": 3.3e+21, "distance_to_the_next_conduction_band_of_its_spin_eV": 0.0, "hole_mass_mₑ": 1.2, "hole_masses_by_direction_mₑ": {"in the ab plane": 1.4, "along c": 0.94}, "hole_density_of_states_mass_mₑ": 2.0, "effective_density_of_valence_states_at_300_K_per_cm3": 6.9e+19, "distance_to_the_next_valence_band_of_its_spin_eV": 0.2}, "ground_state": {"method": "r²SCAN+rVV10", "program": "our DFT code", "energy_above_hull_meV_per_atom": 0, "magnetic_order_without_the_4f_moments_of_Dy": "antiferromagnetic"}, "repeats": [{"of": "a calculation of effective masses", "report": ["Carrier masses, on the structure that our DFT code relaxed, by BoltzTraP2 on VASP's bands in r²SCAN+rVV10 without spin–orbit coupling, whose gap is 2.52 eV. They are averaged over the carriers in all of a band edge's valleys at 300 K, with one relaxation time, and over magnetic domains.", "Electrons: 150 mₑ in the ab plane and 7800 along c, with a harmonic mean of 220. Their density-of-states mass, with all bands and valleys, is 28.4 mₑ. Two bands of one spin meet at the edge, to within 5 meV.", "Holes: 1.35 mₑ in the ab plane and 0.98 along c, with a harmonic mean of 1.20. Their density-of-states mass, with all bands and valleys, is 2.03 mₑ. At the edge's own wavevector, the next band of its spin lies 0.46 eV lower. Among the states within 0.1 eV of the edge, that vertical distance falls to about 0.19 eV.", "A mass over 50 mₑ is only rough, and the interpolation's noise can make it far too light.", "The magnetic cell is 4 times as large as the crystal's primitive cell. That folds the bands, so the next band can be the same one, brought from another wavevector.", "Each run chooses its own uniform k-mesh, which here has 64 points, so part of any difference from another run may be the mesh's.", "A check of the slopes at some points suggests that the interpolation makes the electrons about 14% too heavy.", "The f projector that our DFT code uses for Dy was set by agreement with VASP, so the two codes aren't wholly independent here."], "run_times": {"this_calculation": ["BoltzTraP2, band interpolation and Boltzmann transport (32 atoms, 40 bands, 337 irreducible k-points): 12 s on 4 vCPUs (AMD EPYC)."]}}], "notes_on_the_results": {"notes": ["Electrons: 120 mₑ in the ab plane and 2000 along c, with a harmonic mean of 170. Their density-of-states mass, with all bands and valleys, is 25.8 mₑ. Two bands of one spin meet at the edge, to within 5 meV.", "The conduction bottom is probably gadolinium's empty 4f level, as it chiefly was in 161 of the 162 similar crystals with such heavy electrons whose edges we analysed. The electrons' masses then depend strongly on where that level falls, and in one repeat a second code's was nearly three times as heavy."], "on_the_method": {"known_error": "We have no test on magnets or on bands as narrow as its electrons', whose masses depend strongly on the functional, and whose real carriers often hop as small polarons."}}, "run_times": {"this_property": ["Our DFT code, r²SCAN+rVV10 single point with band energies, 9 runs (32 atoms, 144 k-points, spin-polarised): from 2.4 min (bands at 2 k-points) to 15 min (bands at 194 k-points) on 16 vCPUs (Intel Xeon), summing to 80 min.", "BoltzTraP2, band interpolation and Boltzmann transport (32 atoms, 40 bands, 310 irreducible k-points): 14 s on 4 vCPUs (AMD EPYC).", "Together these used 21 vCPU-hours."]}}